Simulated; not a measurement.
{"formula": "Tl3UGe2Te6", "space_group": "C2/m", "property": "refractive index and optical absorption", "method": {"name": "r²SCAN+rVV10 by independent particles, moved to HSE06's gap, without excitons, local fields, phonons or spin–orbit coupling", "program": "dft", "known_error": "We have no test on magnets, and in our tests on 54 other crystals with direct gaps over 1.2 eV, it missed the refractive index measured below the gap by 3% on average."}, "notes": ["Spin–orbit coupling, which is left out, splits a partly filled f shell, and may change the gap and this spectrum markedly.", "The onsets share the error of HSE06's gap. We have no test on such magnets, and in our tests on four magnetic dioxides of actinides HSE06 missed the measured gap by 0.3 eV on average.", "The remaining notes are on the crystal's structure and ground state.", "A partly filled 5f shell has several states in r²SCAN, and a calculation can end in one that is up to 0.1 eV per atom above the lowest, with another gap and another ranking of the magnetic orders.", "The ground state's moments on uranium are the spins alone, without the orbital moments that spin–orbit coupling brings. The real moments on uranium, and their order, may be quite different, or they may vanish.", "r²SCAN+rVV10 can choose the wrong magnetic order, or give one to a crystal that really has none."], "caution": "Some of these results are doubtful; see the notes after them.", "structure": {"cell": {"a": 7.578, "b": 13.116, "c": 8.215, "beta": 107.87}, "sites": [["Tl", "2a", 0, 0, 0], ["Tl", "4g", 0, 0.3332, 0], ["U", "2d", 0, 0.5, 0.5], ["Ge", "4h", 0, 0.1677, 0.5], ["Te", "4i", 0.2384, 0, 0.7098], ["Te", "8j", 0.2346, 0.3337, 0.7064]], "relaxed_in": "r²SCAN+rVV10", "starting_structure": "a calculated one from the Alexandria database"}, "values": {"refractive_index_at_long_wavelengths": 4.3, "electronic_permittivity": 18.5, "refractive_index_at_589_nm": 4.98, "refractive_index_at_589_nm_by_polarisation": {"at 50° from a": 4.83, "along b": 4.89, "at 33° from c": 5.23}, "birefringence_at_long_wavelengths": 0.137, "birefringence_at_589_nm": 0.398, "abbe_number": null, "onset_of_direct_absorption_at_1_per_μm_eV": 0.88, "onset_above_band_gap_eV": 0.34, "onset_of_direct_absorption_at_10_per_μm_eV": 1.01, "direct_absorption_at_589_nm_per_μm": 26, "efficiency_of_an_ideal_solar_cell_0.5_μm_thick_by_direct_absorption_percent": 13.2}, "ground_state": {"method": "r²SCAN+rVV10", "program": "dft", "energy_above_hull_meV_per_atom": 41, "magnetic_order": "antiferromagnetic"}, "notes_on_the_results": {"notes": ["Every transition is moved up by 0.08 eV, which makes the least direct gap 0.79 eV, as in HSE06. The band gap in HSE06 is 0.54 eV, and without phonons nothing is absorbed between the two.", "The transition across r²SCAN+rVV10's least direct gap is weak: its Kane energy 2|p|²/m is 0.02 eV, as a mean over polarisations. The first transition at that point whose mean Kane energy is 1 eV or more lies 1.34 eV higher.", "The polarisations' onsets lie close together: their spread, from where one reaches 1 per μm to where all do, is 0.05 eV.", "Up to 8 eV, the mean ε₂, smoothed by 0.1 eV, has peaks of 11 at 1.2 eV and 30 at 2.7 eV.", "Light of 589 nm lies above the direct gap, so the index there is the real part of a complex one, which we haven't tested and which can change fast with the wavelength. The mean index rises by 0.5680 from 656 to 486 nm, for an Abbe number of 7.0, which doesn't count, since the crystal absorbs at or near those wavelengths.", "Sunlight (AM1.5G) offers 65.3 mA/cm² above the band gap of 0.54 eV, of which a film 500 nm thick on a mirror, with no reflection at its front, absorbs 52.4 by direct transitions. With only the radiative loss of a perfect absorber with that gap, a film's efficiency would be 13.2%.", "In a magnet one shift for all transitions is crude, and those within an ion's own shell, which colour many such crystals, are missing. With Tl and uranium, spin–orbit coupling could lower the edge by anything from almost nothing to about 1.2 eV, and no value from this spectrum is corrected for that. If p, d or f levels of Tl, uranium and Te form a band edge, spin–orbit coupling mixes them, which can brighten a weak or forbidden transition, though not one that parity forbids. r²SCAN+rVV10 misplaces the f levels of uranium, so the transitions from or to them are unreliable.", "The remaining notes are on the crystal's structure and ground state.", "The ground state's band edges weren't searched for again with spin–orbit coupling, so its gap with that may be too wide.", "In r²SCAN+rVV10, a gap as narrow as this crystal's is often half the real one, or less."]}, "run_times": {"this_property": ["HSE06 single point with band energies, 2 runs (24 atoms, 12 k-points, bands at 6 k-points, spin-polarised): 26 min to 1.7 h each on 32 vCPUs.", "PBEsol+U single point, 2 runs (24 atoms, 4 k-points, spin-polarised): 26 to 43 s each on 4 vCPUs (AMD EPYC).", "PBEsol+U single point (24 atoms, 4 k-points, spin-polarised): 54 s on 16 vCPUs (AMD EPYC).", "PBEsol+U search for the lowest filling of the orbitals (24 atoms, 4 k-points, spin-polarised, light settings): 13 min on 4 vCPUs (AMD EPYC).", "r²SCAN+rVV10 single point with independent-particle optics, 2 runs (24 atoms, 147 k-points, spin-polarised): 9.6 min (1 k-point for the optics, 63 empty bands) and 2.7 h (158 empty bands, k·p interpolation between the k-points) on 16 vCPUs (Intel Xeon).", "Together these used 116 vCPU-hours."]}}